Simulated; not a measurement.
{"film": "Ru", "face": "Ru(0001)", "precursor": "RuCl4", "co_reactants": ["B2H6"], "about": "A calculated cycle of thermal atomic layer deposition (ALD), in growth on one face of the film itself, so it says nothing of nucleation on another material. Its values are calculated, and use a measurement only where they say so. The precursor and the process may never have been tried, and volatility wasn't calculated. * marks an adsorbed species, (g) a gas and (s) a solid. Formulas show which atoms are joined, and no multiple bonds.", "caveat": "In rev-vdW-DF2's tests of this slab with Cl, CO and an adatom, a finer k-mesh than the energies' moved an energy of adsorption by up to 0.01 eV (0.5%), a wider cell (where the site was the same) by 0.01 eV (0.6%), and more held layers by 0.07 eV (3.3%), where the percentages are of those energies' mean size.", "series": ["Thermal ALD on Ru(0001) with B2H6, in which the metal's precursor changes", "Thermal ALD on Ru(0001) from RuCl4, in which the co-reactant changes", "Thermal ALD from RuCl4 and B2H6, in which the film or its face changes"], "conditions": "RuCl4 at 10 Pa for 2 s, then B2H6 at 100 Pa for 10 s, each followed by 5 s in vacuum. Single RuCl4 units are in equilibrium with larger molecules, which are taken to land as such units with no barrier. Single BH3 units are in equilibrium with larger molecules, which are taken to land as such units with no barrier.", "method": {"slab": "The slab was cut from the crystal at rev-vdW-DF2's lattice (a = 2.711, c = 4.276 Å), and is 6.4 Å thick, with its lowest 50% of atoms held.", "dft": "Plane-wave PAW DFT in our DFT code. Each adsorbed fragment and each step was calculated alone on a slab about 11 to 14 Å wide. Learned potentials proposed poses and paths, and rev-vdW-DF2 gave the structures and the adsorbates' harmonic vibrations. r²SCAN+rVV10, optB88-vdW and RPBE are single points on those. optB88-vdW is close kin to rev-vdW-DF2, so their agreement shows little. RPBE has no dispersion, and can leave a molecule unbound on those structures, which acts as a false barrier to its landing, so its kinetics means little for bulky precursors.", "network": "The steps were listed by rule: the loss of each ligand, the scissions of small fragments, chosen transfers of H and of ligands, and the ways to volatile products. A step outside that list may be faster. A metal complex or silane that any of our cycles doses is taken only in the pose in which it lands, even where a step makes it on the face. Some have a form that is lower by 0.2 to about 2 eV, so such a step can be far too slow.", "rates": "Harmonic transition-state theory, on the adsorbates' own modes less a saddle's lowest, with those under 50 cm⁻¹ raised to that, and ideal gases with their full entropy. There's no tunnelling, and equivalent paths count once. Diffusion and a molecule's landing in its adsorbed state are assumed to have no barrier. An atom joins or leaves a solid, with no barrier, as a bare adatom. On a flat face a lone one usually lies well above the solid, so the last ligand may leave more easily at a real step or island. A metal atom can also do so with one of the face's O, as at a kink, and in a further run with one halogen. Either can give etching, which may or may not be real. Where DFT's layers of a compound film's own elements, or of Al or Zn, gather into islands, atoms also pass straight between those and the solids, which can speed etching as well as growth, though a step's values are a lone adatom's. Other atoms first have to leave theirs.", "simulation": "Our own mean-field rate equations, with 15 sites a nm² and nothing fitted to measurements, ran from the clean face for up to 100 cycles. Residues can go on building up for thousands, so even a growth that isn't marked as still changing may later fall, or stop. By-products never return, one with a metal, Si or B but no C or H leaves no faster than its vapour pressure in that functional allows (where it isn't also a reactant, and the calculated solids and 100 Pa of O2 can make it up; RPBE's is often many powers of ten above the others', and can give false etching), and the face keeps its structure. In a cycle, residues stay on top and block the face, and a solid that their chemical potentials favour is only noted. The precursor was also run by itself, on the steps that all its cycles on this face share, and once more with its metal's carbides, nitrides, oxides and phosphides free to grow and one atomic layer of the film within reach. Any carbon of its own can also become graphite, with no barrier, in a third such run, and in no other. In those three its own O, and its N except on a nitride, are crowded as its other fragments are. No other solid has a surface of its own, so the model can miss the growth of an oxide that ends a real window. The cycles ended sooner only where they repeated exactly, or were very slow to integrate. Any others are marked as still changing if their deposit varied by over 5% plus 0.005 atoms a nm² in the last 30, unless they swing. A swing's mean can depend on the time steps. Si or B that nothing takes up stays adsorbed, so its dose limits itself by assumption. Bare foreign adatoms that are under 1e-20 a site name no solid, unless the face also holds islands of them, or bare carbon chains. A gas whose solids weren't calculated is assumed to have another halide's vapour pressure: RuCl3 takes RuI3's. In rev-vdW-DF2 at 300 °C, 37 pairs of one metal's like chlorides, bromides and iodides, of which at least one was under 100 Pa, differed by a mean 0.8 powers of ten (6% of the free energy of vaporisation), and Mo's and Rh's fluorides by up to 4.", "crowding": "A fragment's binding weakens as in DFT's layers of it, or of one with the same two or more atoms other than H, and steeply beyond the densest, which a small cell can make too sharp for a large ligand. Any other, and NH3, is raised by the layer's spreading pressure times its van der Waals footprint, and if it's volatile by at most its binding. Any attraction in DFT's layers is left out, unless single atoms gather into islands. A gas with a calculated vapour pressure counts as volatile above 1e-4 Pa, a sharp switch that can itself start or stop the growth. Only this cycle's own layers lend their curves, so another cycle on this face may crowd the same fragment differently. A molecule that may lie on top of the layer takes almost no room, so one that evaporates slowly can pile up past a layer. A metal complex's saddle is raised as its reactants are, and any other by the mean of its two sides. There are no hydrogen bonds between unlike species, so NH3 and H2O are hindered too much. In 5678 of our rev-vdW-DF2 calculations of a fragment or a saddle in a layer of another, made after this rule was chosen, the mean rise was 0.52 eV, and 0.80 eV by this rule, whose mean error was 0.50 eV (77% of the rises' mean size). 40% of those layers were of O, CO, Cl or F, and 75% on pure metals. A full layer can jam, since a step's products need their whole size in it, which can give a false lack of growth. Growth can be very sensitive to those sizes: making one residue 7% smaller cut one cycle's a hundredfold, and giving fragments that differ only in H their own sizes, in place of one, moved some onsets by over 200 K, in several functionals alike. The model also assumes that H crowds only H, that bare metal atoms crowd only each other, that a co-reactant's own O, N, halogen, Si, B, Al or Zn species crowd only each other (but for O beside a halide or oxide precursor), and that all the rest crowd each other. In DFT's layers those groups do crowd each other. The assumption stands in for a real layer's defects and for reactions on top of it, so the groups' amounts can add up to more than a real face holds. One further run has a single group. B with one or two H or halogens and no layer of its own is assumed to be crowded as B is, since by its footprint a full layer of B could never leave."}, "checks_against_measurements": ["This model missed our pass mark against published processes (70% of each outcome right, and temperatures within 50 K, better than guessing their median and 75% in order). So did an earlier version, whose cases guided its changes. It ran at its own doses, on flat faces, and is fitted to no case, but wasn't built blind to any. Growth counted, self-limited or not, at any temperature that the paper tried, unless one foreign solid stayed favoured. The figures are rev-vdW-DF2's. Its new cases are too few for a pass. Of 6 processes that grew the metal, it grew it in 3, but all of those are just old cases with one more dose. In 6 that grew an oxide or a nitride, it grew no metal, but nothing else either. For 7 precursors, its temperatures of decomposition were a mean 219 K from the published ones (42% of the absolute temperature; +162 K with its sign), or 120 K (23%; +40 K) if their carbon can become graphite, against 85 K for guessing their median. Many of the published ones are only upper bounds, and one is disputed. On the old cases, which are no test of the changes, it grew the metal in 19 of the 24 that did (RPBE in 4, and rev-vdW-DF2 in 2 if every adsorbate crowds every other), and wrongly in 3 of the 11 that didn't. It was off by 78 K (16%; +58 K) in 18 lowest reported temperatures of growth, against 47 K for guessing, and by 267 K (50%; +255 K) in 8 of decomposition, or 126 K (24%; +37 K) with graphite, against 86 K. Temperatures outside 50 to 650 °C count as those ends, and without graphite 9 of the 15 precursors didn't decompose below 650 °C. Most of the processes that grew the metal burn the ligands of Ru, Rh or Ir, and none confirms the model's growth from a chloride, or of a silicide or an aluminide.", "Against the tabulated enthalpies of 26 whole reactions of 12 precursors (halides, carbonyls and RuO₄), for each molecule of precursor, the mean absolute error was 1.57 eV (47% of the mean size) in rev-vdW-DF2, 1.59 (47%) in r²SCAN+rVV10, 1.94 (57%) in optB88-vdW and 1.76 (52%) in RPBE. Every one was too far uphill in every method, so the methods' spread doesn't show this error. VASP repeated three of them in all but RPBE, and was a further 0.05 to 0.36 eV uphill (2% to 13% of the error). In rev-vdW-DF2, 93 differences between them of over 0.3 eV (5.1 on average) were 15% off, and 95% had the right sign. So rev-vdW-DF2 missed our pass mark (0.5 eV and 15%). For 3 that burn two precursors' ligands, the mean absolute error was 5.53 eV (8.9% of the mean size) in rev-vdW-DF2, 4.46 (7.1%) in r²SCAN+rVV10, 5.67 (9.1%) in optB88-vdW and 4.88 (7.8%) in RPBE. So rev-vdW-DF2 missed our pass mark (the same).", "Against 15 barriers of small molecules on Ru, Rh, Ir and NiAl, derived from measurements (three are those of functionals that match molecular beams, one of them RPBE), the mean absolute error was 0.41 eV (46% of the mean size) in rev-vdW-DF2, 0.50 (55%) in r²SCAN+rVV10, 0.35 (39%) in optB88-vdW and 0.16 (18%) in RPBE. On average rev-vdW-DF2 put the 7 from the gas 0.56 eV (77%) too low, the 5 splittings on the surface 0.29 eV (31%) too low and the 3 recombinations 0.28 eV (22%) too high. In rev-vdW-DF2, 29 differences between them of over 0.2 eV (0.87 on average) were 58% off, and 86% had the right sign. So rev-vdW-DF2 missed our pass mark (0.2 eV and 25%, with differences under 50% off and 85% right in sign). RPBE met it. Trends between faces are barely tested. No measured case had a halogen, a precursor or a large ligand, or was on Mo or a silicide.", "Against 9 binding energies of H, O and small molecules on Ru, Rh and Ir, derived from measurements, the mean absolute error was 0.33 eV (29% of the mean size) in rev-vdW-DF2, 0.49 (43%) in r²SCAN+rVV10, 0.33 (29%) in optB88-vdW and 0.29 (25%) in RPBE. In rev-vdW-DF2, all of them were too strong. RPBE's error is mostly that of NH₃ and two alkanes, which it binds too weakly or not at all. In rev-vdW-DF2, 7 differences between them of over 0.2 eV (0.61 on average) were 25% off, and 100% had the right sign. So rev-vdW-DF2 missed our pass mark (0.2 eV and 25%, with differences under 50% off and 85% right in sign). Trends between faces are barely tested. No measured case had a halogen, a precursor or a large ligand, or was on Mo or a compound."], "this_network": {"fragments": 20, "steps": {"with a saddle": 18, "with no saddle on their lowest proposed path": 3, "with an estimated top": 4, "dropped, since a fragment of theirs falls apart by itself": 1}, "layers": 4}, "how_steps_are_given": "Each functional's list is the reaction energy and the barrier (electronic, in eV), and log10 of the rate constant per second at 200, 300 and 400 °C. All are for the bare face, and count from reactants that lie apart, so crowding changes them. A rate is the constant times each reactant's coverage, and a landing's is for one site at its dose's pressure. The bonds and the prefactor are rev-vdW-DF2's, and the prefactor goes with the electronic barrier at 300 °C. The lists of fastest steps rank only scissions, chosen transfers and desorption, and not additions or most other reverse steps, which may be faster.", "cycle": {"simulation": "rev-vdW-DF2's at 275 °C", "outcome": "self-limited growth", "its last cycle's balance for each Ru atom, to two figures, without traces but with side reactions, which an endless supply of gas can make huge": "RuCl4(g) + 0.6 B2H6(g) + 0.18 BH3(g) → Ru(s) + 1.3 BCl3(g) + 0.095 BHCl2(g) + 2 H2(g)", "route": "One closed route along that cycle's net flows, for one unit of Ru. Others run beside it, so its net reaction needn't be the balance.", "net": {"reaction": "RuCl4(g) + 2/3 B2H6(g) → Ru(s) + 4/3 BCl3(g) + 2 H2(g)", "electronic energy, and free energy at 200, 300 and 400 °C with each gas at 1 bar, in eV": {"rev-vdW-DF2": [-3.78, -4.81, -4.98, -5.14], "r²SCAN+rVV10": [-3.63, -4.67, -4.83, -5.0], "optB88-vdW": [-3.58, -4.61, -4.78, -4.95], "RPBE": [-3.28, -4.32, -4.48, -4.65]}, "agreement": "The functionals agree on the sign at 300 °C, where they differ by up to 0.50 eV, or 10% of its mean size.", "by_other_methods": {"about": "Enthalpy at 298 K, partly from measurement. The gases and the solid's free atoms are in each method, in Gaussians, with rev-vdW-DF2's vibrations. The atoms condense by their elements' measured enthalpies of sublimation (CRC Handbook, 2000), and a compound forms from its elements in rev-vdW-DF2. It has no spin–orbit coupling, whose lowering of a heavy atom would put deposition further downhill. No rate or simulation uses it. Against the tabulated enthalpies of 12 reductions of gaseous halides and oxides by H₂, the mean absolute error was 0.46 eV (20% of the mean size) in ωB97M-V, 0.55 (23%) in ωB97M(2) and 0.35 (15%) in CCSD(T). So ωB97M-V missed our pass mark (0.5 eV and 15%). On the 26 reactions by which the slabs' methods were checked, the mean absolute error was 0.72 eV (21% of the mean size) in ωB97M-V, 0.85 (25%) in ωB97M(2) and 0.32 (9.4%) in CCSD(T). On the 3 that burn ligands, the mean absolute error was 1.68 eV (2.7% of the mean size) in ωB97M-V, 1.68 (2.7%) in ωB97M(2) and 0.32 (2.1%) in CCSD(T) (on the 1 that gave a value). No scored case had Rh or Ir.", "enthalpy_at_25_°C_eV": {"CCSD(T)": -4.84, "ωB97M-V": -4.9, "ωB97M(2)": -4.51}}}, "doses": [{"dose": "RuCl4", "sum": "RuCl4(g) + 4/3 B* → Ru(s) + 4/3 BCl3(g)", "steps": [{"step": "RuCl4(g) → RuCl4*", "rev-vdW-DF2": [-6.16, 0.0, 3.7, 3.7, 3.6], "r²SCAN+rVV10": [-6.74, 0.0, 3.3, 3.7, 3.6], "optB88-vdW": [-6.04, 0.0, 3.7, 3.7, 3.6], "RPBE": [-3.91, 0.0, 3.7, 3.7, 3.6]}, {"step": "RuCl4* → RuCl3* + Cl*, with no saddle by assumption", "note": "Many starts of RuCl4* fell apart as they relaxed on the learned potential PET-MAD, so the simulation lets it split and rejoin with no saddle, beside any path that has one. DFT didn't test that.", "reaction_energy_eV": {"rev-vdW-DF2": -0.07, "r²SCAN+rVV10": 0.03, "optB88-vdW": -0.04, "RPBE": -0.12}}, {"step": "RuCl3* → RuCl2* + Cl*", "note": "Its lowest proposed path had no saddle. Any further barrier is the height of a pose on that path over the lowest one.", "rev-vdW-DF2": [-0.9, 0.0, 13.0, 13.0, 12.9], "r²SCAN+rVV10": [-1.03, 0.0, 13.0, 13.1, 13.1], "optB88-vdW": [-0.86, 0.0, 13.0, 12.9, 12.8], "RPBE": [-0.96, 0.0, 12.9, 12.8, 12.7], "log10_prefactor": 13.0}, {"step": "RuCl2* → RuCl* + Cl*", "rev-vdW-DF2": [-0.32, 0.3, 9.5, 10.0, 10.4], "r²SCAN+rVV10": [-0.29, 0.32, 9.3, 9.9, 10.3], "optB88-vdW": [-0.29, 0.33, 9.2, 9.8, 10.2], "RPBE": [-0.48, 0.38, 8.6, 9.3, 9.8], "bonds_at_the_saddle": "Ru–Cl 3.02 Å", "log10_prefactor": 12.7}, {"step": "RuCl* → Ru* + Cl*", "rev-vdW-DF2": [-0.14, 0.43, 7.8, 8.6, 9.1], "r²SCAN+rVV10": [-0.18, 0.39, 8.2, 8.9, 9.4], "optB88-vdW": [-0.07, 0.47, 7.3, 8.2, 8.8], "RPBE": [0.21, 0.77, 4.1, 5.5, 6.5], "bonds_at_the_saddle": "Ru–Cl 2.69 Å", "log10_prefactor": 12.3}, {"step": "Cl* + B* → BCl*", "times": "4/3", "rev-vdW-DF2": [0.36, 0.97, 2.8, 4.5, 5.8], "r²SCAN+rVV10": [0.54, 1.07, 1.6, 3.6, 5.0], "optB88-vdW": [0.28, 0.95, 2.9, 4.6, 5.9], "RPBE": [0.01, 0.9, 3.5, 5.1, 6.3], "bonds_at_the_saddle": "B–Cl 2.20 Å", "log10_prefactor": 13.0}, {"step": "BCl* + Cl* → BCl2*", "times": "4/3", "rev-vdW-DF2": [1.06, 1.09, 0.8, 2.8, 4.2], "r²SCAN+rVV10": [1.08, 1.12, 0.5, 2.6, 4.0], "optB88-vdW": [1.07, 1.11, 0.6, 2.6, 4.1], "RPBE": [1.12, 1.19, -0.3, 1.9, 3.5], "bonds_at_the_saddle": "Cl–B 2.02 Å", "log10_prefactor": 12.4}, {"step": "BCl2* + Cl* → BCl3*", "times": "4/3", "rev-vdW-DF2": [0.96, 0.99, 2.3, 4.2, 5.5], "r²SCAN+rVV10": [1.03, 1.06, 1.6, 3.6, 4.9], "optB88-vdW": [0.93, 0.96, 2.7, 4.4, 5.7], "RPBE": [0.89, 0.93, 2.9, 4.6, 5.9], "bonds_at_the_saddle": "B–Cl 2.13 Å", "log10_prefactor": 12.8}, {"step": "BCl3* → BCl3(g)", "times": "4/3", "rev-vdW-DF2": [1.66, 1.66, -0.9, 2.0, 4.0], "r²SCAN+rVV10": [2.03, 2.03, -4.9, -1.3, 1.2], "optB88-vdW": [1.54, 1.54, 0.3, 3.0, 4.9], "RPBE": [0.31, 0.31, 13.0, 13.1, 13.1], "log10_prefactor": 16.6}, {"step": "Ru* → Ru(s)", "reaction_energy_eV": {"rev-vdW-DF2": -1.34, "r²SCAN+rVV10": -1.37, "optB88-vdW": -1.26, "RPBE": -1.24}}]}, {"dose": "B2H6", "sum": "2/3 B2H6(g) → 2 H2(g) + 4/3 B*", "steps": [{"step": "B2H6(g) → 2 BH3*", "times": "2/3", "rev-vdW-DF2": [-3.96, 0.0, 5.2, 5.1, 5.1], "r²SCAN+rVV10": [-4.52, 0.0, 5.2, 5.1, 5.1], "optB88-vdW": [-3.59, 0.0, 5.2, 5.1, 5.1], "RPBE": [-2.8, 0.0, 5.2, 5.1, 5.1]}, {"step": "BH3* → BH2* + H*", "times": "4/3", "rev-vdW-DF2": [0.08, 0.31, 11.0, 11.5, 11.8], "r²SCAN+rVV10": [0.05, 0.28, 11.2, 11.7, 12.0], "optB88-vdW": [0.11, 0.32, 10.8, 11.3, 11.7], "RPBE": [0.12, 0.33, 10.7, 11.2, 11.6], "bonds_at_the_saddle": "B–H 2.18 Å", "log10_prefactor": 14.1}, {"step": "BH2* → BH* + H*", "times": "4/3", "rev-vdW-DF2": [-0.04, 0.19, 12.2, 12.5, 12.8], "r²SCAN+rVV10": [-0.01, 0.23, 11.8, 12.2, 12.5], "optB88-vdW": [-0.07, 0.14, 12.7, 12.9, 13.1], "RPBE": [-0.07, 0.12, 12.9, 13.1, 13.1], "bonds_at_the_saddle": "B–H 2.13 Å", "log10_prefactor": 14.2}, {"step": "BH* → B* + H*", "times": "4/3", "rev-vdW-DF2": [-0.09, 0.29, 10.3, 10.7, 11.1], "r²SCAN+rVV10": [-0.19, 0.2, 11.2, 11.5, 11.7], "optB88-vdW": [0.0, 0.36, 9.5, 10.1, 10.5], "RPBE": [0.02, 0.38, 9.3, 9.9, 10.4], "bonds_at_the_saddle": "B–H 1.97 Å", "log10_prefactor": 13.3}, {"step": "2 H* → H2*, with no saddle by assumption", "times": "2", "note": "Many starts of H2* fell apart as they relaxed on the learned potential PET-MAD, so the simulation lets it split and rejoin with no saddle, beside any path that has one. DFT didn't test that.", "reaction_energy_eV": {"rev-vdW-DF2": 0.71, "r²SCAN+rVV10": 0.77, "optB88-vdW": 0.67, "RPBE": 0.66}}, {"step": "H2* → H2(g)", "times": "2", "rev-vdW-DF2": [0.52, 0.52, 9.1, 9.9, 10.5], "r²SCAN+rVV10": [0.69, 0.69, 7.3, 8.5, 9.3], "optB88-vdW": [0.44, 0.44, 9.9, 10.6, 11.1], "RPBE": [0.28, 0.28, 11.6, 12.0, 12.3], "log10_prefactor": 14.5}]}]}, "competing_reactions": {"fastest_steps_of_each_reactant_and_ligand": {"RuCl4*": [{"step": "RuCl4* → RuCl3* + Cl*, with no saddle by assumption", "values": "as above"}, {"step": "RuCl4* → RuCl3* + Cl*", "note": "In DFT further bonds parted beyond its top.", "rev-vdW-DF2": [-0.07, 0.25, 10.5, 11.0, 11.3], "r²SCAN+rVV10": [0.03, 0.3, 10.0, 10.5, 10.9], "optB88-vdW": [-0.04, 0.27, 10.3, 10.8, 11.1], "RPBE": [-0.12, 0.28, 10.2, 10.7, 11.1], "bonds_at_the_saddle": "Ru–Cl 3.30 Å", "log10_prefactor": 13.2}, {"step": "RuCl4* + BH2* → RuCl3* + BH2Cl*", "note": "In DFT further bonds parted beyond its top.", "rev-vdW-DF2": [0.39, 0.56, 7.5, 8.5, 9.3], "r²SCAN+rVV10": [0.56, 0.56, 7.9, 9.0, 9.6], "optB88-vdW": [0.39, 0.59, 7.2, 8.3, 9.0], "RPBE": [0.18, 0.61, 7.0, 8.1, 8.9], "bonds_at_the_saddle": "Ru–Cl 2.54 Å, Cl–B 2.30 Å", "log10_prefactor": 13.5}, {"step": "RuCl4* → RuCl4(g)", "rev-vdW-DF2": [6.16, 6.16, -46.6, -35.3, -27.4], "r²SCAN+rVV10": [6.74, 6.74, -52.7, -40.4, -31.8], "optB88-vdW": [6.04, 6.04, -45.3, -34.3, -26.5], "RPBE": [3.91, 3.91, -22.6, -15.5, -10.6], "log10_prefactor": 18.9}], "BH3*": [{"step": "BH3* → BH2* + H*", "values": "as above"}, {"step": "BH3* + Cl* → BH2* + HCl*", "note": "Its lowest proposed path only rose, with no saddle, so the barrier is a lower bound for that path.", "rev-vdW-DF2": [2.08, 2.18, -7.4, -3.4, -0.6], "r²SCAN+rVV10": [2.24, 2.35, -9.3, -5.0, -1.9], "optB88-vdW": [2.03, 2.1, -6.6, -2.8, -0.1], "RPBE": [1.91, 1.91, -5.0, -1.4, 1.2], "log10_prefactor": 15.7}, {"step": "BH3* → BH3(g)", "rev-vdW-DF2": [3.0, 3.0, -15.0, -9.5, -5.6], "r²SCAN+rVV10": [3.34, 3.34, -18.6, -12.4, -8.1], "optB88-vdW": [2.76, 2.76, -12.5, -7.4, -3.8], "RPBE": [2.37, 2.37, -8.3, -3.9, -0.8], "log10_prefactor": 16.9}]}, "the_precursor_alone": {"about": "One dose and purge of the precursor on the clean face at 400 °C, in rev-vdW-DF2's simulation.", "gases_given_off_less_taken_up_per_nm2": {"Cl2(g)": 74, "RuCl4(g)": -39, "RuCl3(g)": 0.03, "Cl(g)": 0.0052}, "left_on_each_nm2": {"Cl*": 7.8}, "doubt": "For its gases to leave at 400 °C, the model's crowding has to weaken their binding: Cl2's by at least 2.9 eV. On a real face they may stay, or react in another way.", "one_of_its_routes": "RuCl4(g) → Ru(s) + 2 Cl2(g)", "steps": [{"step": "RuCl4(g) → RuCl4*", "values": "as above"}, {"step": "RuCl4* → RuCl3* + Cl*, with no saddle by assumption", "values": "as above"}, {"step": "RuCl3* → RuCl2* + Cl*", "values": "as above"}, {"step": "RuCl2* → RuCl* + Cl*", "values": "as above"}, {"step": "RuCl* → Ru* + Cl*", "values": "as above"}, {"step": "2 Cl* → Cl2(g)", "times": "2", "note": "No minimum was found for Cl2*, whose pieces stand for it.", "rev-vdW-DF2": [5.22, 5.22, -38.9, -29.4, -22.7], "r²SCAN+rVV10": [5.78, 5.78, -44.9, -34.3, -26.9], "optB88-vdW": [5.14, 5.14, -38.1, -28.7, -22.1], "RPBE": [4.19, 4.19, -28.0, -20.4, -15.0], "log10_prefactor": 16.5}, {"step": "Ru* → Ru(s)", "values": "as above"}]}, "by_thermodynamics": {"about": "Each reactant's most favourable overall reaction by itself or with the film, whatever its rate, among the calculated solids and this network's gases, by rev-vdW-DF2's free energy at 300 °C.", "RuCl4": {"reaction": "RuCl4(g) → 1/2 [RuCl4]2(g)", "electronic energy, and free energy at 200, 300 and 400 °C with each gas at 1 bar, in eV": {"rev-vdW-DF2": [-0.55, -0.12, -0.04, 0.04], "r²SCAN+rVV10": [-0.65, -0.22, -0.14, -0.06], "optB88-vdW": [-0.56, -0.13, -0.04, 0.04], "RPBE": [-0.13, 0.3, 0.38, 0.46]}, "agreement": "The functionals disagree on the sign at 300 °C, where they differ by up to 0.52 eV, or 347% of its mean size."}, "B2H6": {"reaction": "2 Ru(s) + B2H6(g) → 2 RuB(s) + 3 H2(g)", "electronic energy, and free energy at 200, 300 and 400 °C with each gas at 1 bar, in eV": {"rev-vdW-DF2": [-1.41, -2.73, -2.93, -3.14], "r²SCAN+rVV10": [-1.36, -2.68, -2.88, -3.09], "optB88-vdW": [-1.14, -2.46, -2.66, -2.87], "RPBE": [-1.03, -2.35, -2.55, -2.76]}, "agreement": "The functionals agree on the sign at 300 °C, where they differ by up to 0.38 eV, or 14% of its mean size."}}, "decomposition_in_the_gas": {"method": "Single points in Gaussian bases in our DFT code, on PBE0-D3(BJ) structures, for the single steps that a search with the learned potential OrbMol-v2 found likeliest. Saddles have transition-state theory's rates, and bonds that break without one a ceiling, from rejoining at every collision. The rates are for 10 Pa of the vapour in 100 Pa of N2, and are forward ones alone, so less is lost where the products rejoin. Surfaces, chains and routes of several steps aren't counted, and can be far faster. Against 5 measured rates of silanes' and aluminium alkyls' eliminations at high pressure, the rates were off by a mean factor of 18.1 in ωB97M-V, 19.8 in PBE0-D3(BJ) and 86.0 in r²SCAN-D4. As free-energy barriers, in ωB97M-V, 8 differences between them of over 0.2 eV (0.68 on average) were 29% off, and 100% had the right sign. So ωB97M-V missed our pass mark (tenfold, with differences under 50% off and 85% right in sign). No transition metal's rate was checked, nor the slowing at low pressure. These rates aren't in the simulation.", "RuCl4": {"fastest_at_400_°C": "RuCl4 → RuCl3 + Cl", "doubts": ["Some of these results are doubtful; see the notes after them."], "log10 of a ceiling on the calculated channels' forward rate per second at 200, 300 and 400 °C": {"ωB97M-V": [-10.2, -6.2, -3.5], "PBE0-D3(BJ)": [-10.6, -6.5, -3.8], "r²SCAN-D4": [-12.3, -7.9, -4.9], "ωB97M(2)": [-12.5, -8.1, -5.0], "CCSD(T)": [-9.8, -5.9, -3.2]}, "notes_on_the_results": {"doubts": ["The fastest channel, RuCl4 → RuCl3 + Cl, needs a change of spin, so its real rate may be lower by many powers of ten."]}}, "B2H6": {"fastest_at_400_°C": "BH3 → BH + H2", "doubts": ["These are the rates of the route through single BH3 alone, and neither the vapour's rate nor a ceiling on it: at 300 °C it's mostly oligomers, which may decompose far faster by themselves.", "The splitting of B2H6 isn't counted as decomposition. In ωB97M-V, under 0.1% of the formula units in 10 Pa are single BH3 at 100 °C, and 12.3% at 400 °C. The total lacks their reactions with each other, and the oligomers' own channels."], "log10 of the calculated channels' forward rate per second at 200, 300 and 400 °C": {"ωB97M-V": [-31.9, -23.5, -17.6], "PBE0-D3(BJ)": [-34.6, -25.7, -19.4], "r²SCAN-D4": [-33.9, -25.1, -19.0], "ωB97M(2)": [-32.9, -24.3, -18.2], "CCSD(T)": [-30.6, -22.4, -16.6]}}}}, "simulated_growth": {"about": "Simulated every 25 °C. Growth is the metal's atoms a nm² in the last cycle, and counts from 0.15. It's unlimited, as in chemical vapour deposition, if it's over 30 or if a dose of the precursor by itself still deposits over a quarter as much after 200 to 1,900 s of it, on the shared steps, which lack any traps or routes that this cycle's add. That deposit may then still be changing, by tenfold or more. What one reactant deposits otherwise is named at about that share, and etching is a net loss of the metal. Such rates assume an endless supply of gas. Self-limited growth needn't be saturated, since the cycle may clear the residues that stop a reactant by itself. A window is where growth is self-limited, the metal's share of the deposit is within 9 at.% of the film's, the precursor doesn't go on depositing with its residues, and no foreign solid is named. One is named only if it's favoured at the end of every dose (in unlimited growth, of the precursor's), among the elements and the incomplete set of compounds, nearly all binary, that were calculated. The face also has to hold over one atom a nm² of each of its foreign elements, even if only in whole ligands, so a solid may be favoured within a window too. Of several, the one that gains most for each of its atoms is named, though another may be more stable. Where the cycles swing, and no solid passes that test in all of them, one that passes it in over half of them is named. All four functionals put every checked deposition from a halide, a carbonyl or RuO4 too far uphill, by about half of its enthalpy's mean size, so a lack of growth, or etching, may be false even where they agree.", "doubt": "RuCl3 (which is assumed to be as volatile as RuI3) leaves as fast as its vapour pressure in the model allows at 400 to 575 °C in rev-vdW-DF2; 350 to 600 °C in r²SCAN+rVV10; 425 to 625 °C in optB88-vdW. That rate is an upper bound, and the pressure can be several powers of ten off, so any etching, onset or end of growth there is unsure. Each functional takes free RuCl4 at its own lowest spin, with 0 unpaired electrons in rev-vdW-DF2, but 4 in r²SCAN+rVV10. On the face they all began from rev-vdW-DF2's spin, so one that favours another may bind it too weakly, by up to several tenths of an eV.", "rev-vdW-DF2": {"°C": [100, 150, 200, 250, 300, 350, 400], "Ru in a cycle": [3.8, 7.3, 11, 17, 20, 26, 57], "Ru from the precursor alone": [0, 0, 0.057, 0.77, 2.0, 5.7, 37], "at_50_°C_where_the_cycles_give_no_growth": {"left_on_each_nm2": {"BCl2*": 13, "BCl*": 10, "RuCl4*": 4.1, "H*": 4.0}, "most_limiting_step": "The face is still slowly filling with Cl, of which the doses remove less than they bring."}}, "r²SCAN+rVV10": {"outcomes": {"100 to 125 °C": "self-limited growth, with solid RuB favoured", "150 to 175 °C": "self-limited growth, with solid Ru2B3 favoured", "200 to 225 °C": "self-limited growth, with solid RuB favoured", "250 to 425 °C": "self-limited growth", "450 to 650 °C": "unlimited growth"}, "°C": [100, 150, 200, 250, 300, 350, 400], "Ru in a cycle": [0.25, 4.9, 7.7, 13, 17, 20, 22], "Ru from the precursor alone": [0, 0, 0, 0.027, 0.44, 1.6, 2.3], "at_75_°C_where_the_cycles_give_no_growth": {"left_on_each_nm2": {"BCl2*": 24, "H*": 9.8, "RuCl4*": 4.1}, "most_limiting_step": "BH3(g) → BH3*, in the dose and purge of B2H6. Its barrier on the bare face is 0.00 eV. Made ten times faster both ways, it raises the growth a few cycles later from 0.029 to 0.15, the most of 14 tried that pile up no residue. Over the last 20 of 200 more cycles the mean growth is 0.15 with that haste, and 0.029 without."}}, "optB88-vdW": {"outcomes": {"50 °C": "no growth of Ru, with solid Ru2B3 favoured", "75 °C": "self-limited growth", "100 to 150 °C": "self-limited growth, with solid RuB favoured", "175 to 350 °C": "self-limited growth", "375 to 650 °C": "unlimited growth"}, "°C": [100, 150, 200, 250, 300, 350, 400], "Ru in a cycle": [3.7, 4.3, 8.9, 20, 20, 24, 42], "Ru from the precursor alone": [0, 0, 0.038, 0.6, 1.8, 3.7, 22], "earlier_cycles_that_did_grow_where_the_last_doesn't,_if_ten_or_more": {"50 °C": 68}, "where_the_layer_swings_from_cycle_to_cycle_so_that_the_last_ones'_mean_is_given": "75 °C", "at_50_°C_where_the_cycles_give_no_growth": {"left_on_each_nm2": {"BCl2*": 18, "BCl*": 5.2, "RuCl4*": 3.9, "H*": 3.9}, "most_limiting_step": "BH3(g) → BH3*, in the dose and purge of B2H6. Its barrier on the bare face is 0.00 eV. Made ten times faster both ways, it raises the growth a few cycles later from 0.14 to 0.7, the most of 13 tried that pile up no residue. Over the last 20 of 200 more cycles the mean growth is 0.69 with that haste, and 0.14 without."}}, "RPBE": {"outcomes": {"50 to 475 °C": "self-limited growth", "500 to 650 °C": "unlimited growth"}, "°C": [100, 150, 200, 250, 300, 350, 400], "Ru in a cycle": [15, 16, 18, 19, 20, 20, 20], "Ru from the precursor alone": [0, 0, 0, 0, 0, 0, 0.062]}, "rev-vdW-DF2, if every adsorbate crowds every other": {"50 °C": "no growth of Ru, with solid RuB favoured", "75 to 175 °C": "no growth of Ru, with solid Ru2B3 favoured", "200 °C": "no growth of Ru, with solid B favoured", "225 °C": "self-limited growth, with solid RuB favoured", "250 to 275 °C": "unlimited growth, with solid RuB favoured", "300 to 350 °C": "self-limited growth", "375 to 550 °C": "unlimited growth", "575 °C": "no growth of Ru, with solid RuB2 favoured", "600 to 650 °C": "no growth of Ru, with solid B favoured"}, "rev-vdW-DF2, if a metal atom can join or leave the film with one halogen, as at a kink": {"50 °C": "no growth of Ru, with solid Ru2B3 favoured", "75 to 100 °C": "self-limited growth, with solid Ru2B3 favoured", "125 °C": "self-limited growth, with solid RuB favoured", "150 to 300 °C": "self-limited growth", "325 to 650 °C": "unlimited growth"}}, "one_simulated_cycle": {"about": "Cycle 3 of rev-vdW-DF2's simulation at 275 °C, on each nm². Only the largest amounts are given.", "doses": [{"dose": "RuCl4", "gases_given_off_less_taken_up": {"BCl3(g)": 24, "RuCl4(g)": -20, "Cl2(g)": 0.12, "[RuCl4]2(g)": -0.017}, "left_after_its_purge": {"Cl*": 6.3, "RuCl4*": 0.79}}, {"dose": "B2H6", "gases_given_off_less_taken_up": {"H2(g)": 40, "B2H6(g)": -12, "BH3(g)": -3.5, "BHCl2(g)": 1.9, "BCl3(g)": 0.53, "BH2Cl(g)": 0.33}, "left_after_its_purge": {"B*": 24, "Cl*": 3.8}}]}, "simulated_window_up_to_400_°C": {"rev-vdW-DF2": "175 to 350 °C", "r²SCAN+rVV10": "250 to 400 °C", "optB88-vdW": "75 and 175 to 350 °C", "RPBE": "50 to 400 °C", "agreement": "All have one, and share 250 to 350 °C.", "rev-vdW-DF2, if every adsorbate crowds every other": "300 to 350 °C", "rev-vdW-DF2, if a metal atom can join or leave the film with one halogen, as at a kink": "150 to 300 °C", "solids_within_a_cycle": "At 275 °C rev-vdW-DF2 favours solid B after B2H6, by 2.32 eV an atom. The model keeps such atoms on top, for another dose to remove, so a real film may be less pure, or that solid.", "self-limited growth, without the window's other conditions": {"rev-vdW-DF2": "75 to 350 °C", "r²SCAN+rVV10": "100 to 400 °C", "optB88-vdW": "75 to 350 °C", "RPBE": "50 to 400 °C"}}}